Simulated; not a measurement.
{"formula": "Na2InAlTe4", "space_group": "I-4", "property": "refractive index and optical absorption", "method": {"name": "r²SCAN+rVV10 by independent particles, moved to HSE06's gap, without excitons, local fields, phonons or spin–orbit coupling", "program": "dft", "known_error": "In our tests on 54 crystals with direct gaps over 1.2 eV, it missed the refractive index measured below the gap by 3% on average, while Abbe numbers were about a quarter too high, and absorption near the edge was often only half the measured."}, "notes": ["If p, d or f levels of Te form a band edge, spin–orbit coupling mixes them, which can shrink the spread between polarisations.", "The onsets share the error of HSE06's gap. In our tests on 150 semiconductors to which it gave 1 to 4 eV, HSE06 missed the measured gap by 0.3 eV on average, and was up to about 1 eV too narrow in ionic ones.", "The remaining notes are on the crystal's structure and ground state.", "The gap in r²SCAN+rVV10 is typically 20 to 30% too narrow, by our tests.", "With spin–orbit coupling a gap in r²SCAN+rVV10 is usually too narrow, so it needn't be nearer the real one than the gap without."], "caution": "Some of these results are doubtful; see the notes after them.", "structure": {"cell": {"a": 7.231, "c": 10.708}, "sites": [["Na", "2a", 0, 0, 0], ["Na", "2c", 0, 0.5, 0.25], ["In", "2b", 0, 0, 0.5], ["Al", "2d", 0, 0.5, 0.75], ["Te", "8g", 0.2067, 0.2615, 0.6314]], "relaxed_in": "r²SCAN+rVV10", "starting_structure": "a calculated one, made by putting other elements into a structure from the Materials Project or the Crystallography Open Database and relaxing it with the learned potential PET-OMat"}, "values": {"refractive_index_at_long_wavelengths": 2.42, "electronic_permittivity": 5.84, "refractive_index_at_589_nm": 2.66, "refractive_index_at_589_nm_by_polarisation": {"across c": 2.68, "along c": 2.62}, "birefringence_at_long_wavelengths": 0.081, "birefringence_at_589_nm": 0.058, "abbe_number": null, "onset_of_direct_absorption_at_1_per_μm_eV": 2.69, "onset_above_band_gap_eV": 0.16, "onset_of_direct_absorption_at_10_per_μm_eV": 3.1, "direct_absorption_at_589_nm_per_μm": 0, "efficiency_of_an_ideal_solar_cell_0.5_μm_thick_by_direct_absorption_percent": 8.9}, "ground_state": {"method": "r²SCAN+rVV10", "program": "dft", "energy_above_hull_meV_per_atom": 14, "magnetic_order": "none"}, "notes_on_the_results": {"notes": ["Every transition is moved up by 0.34 eV, which makes the least direct gap 2.54 eV, as in HSE06. That is also its band gap.", "The transition across r²SCAN+rVV10's least direct gap, at Γ, is allowed: its Kane energy 2|p|²/m is 2.59 eV, as a mean over polarisations (0.00 across c and 7.8 along c).", "Some polarisation reaches 1 per μm at 2.56 eV, and at 2.96 eV all of them do, a spread of 0.40 eV. By axis, it is first reached at 2.96 eV across c and 2.56 eV along c.", "Up to 10 eV, the mean ε₂, smoothed by 0.1 eV, has peaks of 6.5 at 3.3 eV, 7.9 at 4.2 eV and 9.6 at 5.6 eV.", "The mean index rises by 0.2717 from 656 to 486 nm, for an Abbe number of 6.1, which doesn't count, since the crystal absorbs at or near those wavelengths.", "Sunlight (AM1.5G) offers 5.8 mA/cm² above the band gap of 2.54 eV, of which a film 500 nm thick on a mirror, with no reflection at its front, absorbs 4.3. With only the radiative loss of a perfect absorber with that gap, a film's efficiency would be 8.9%.", "Spin–orbit coupling, which is left out, narrows the least direct gap by 0.20 eV, and may move the onsets by as much."]}, "run_times": {"this_property": ["HSE06 single point with band energies (8 atoms, 4×4×4 k-mesh, bands at 3 k-points): 39 s on 16 vCPUs (AMD EPYC).", "r²SCAN+rVV10 single point with independent-particle optics (8 atoms, 4×4×4 k-mesh, 98 bands, k·p interpolation between the k-points): 86 s on 4 vCPUs (Intel Xeon).", "r²SCAN+rVV10 single point with independent-particle optics (8 atoms, 4×4×4 k-mesh, 1 k-point for the optics, 17 empty bands): 68 s on 4 vCPUs (Intel Xeon).", "Together these used 21 vCPU-minutes."]}}